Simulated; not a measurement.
{"fragment": "chd", "formula": "C6H8", "covered_by": "(Cp)*, 3 in the cell, or 1.9 a nm²", "abbreviations": {"chd": "1,3-cyclohexadiene, C6H8", "Cp": "cyclopentadienyl, C5H5"}, "face": "Ru(0001)", "about": "Part of a network of reactions for the thermal atomic layer deposition of Ru on itself. The slab was cut from the crystal at rev-vdW-DF2's lattice (a = 2.711, c = 4.276 Å), and is 6.4 Å thick, with its lowest 50% of atoms held. In rev-vdW-DF2's tests of this slab with Cl, CO and an adatom, a finer k-mesh than the energies' moved an energy of adsorption by up to 0.01 eV (0.5%), a wider cell (where the site was the same) by 0.01 eV (0.6%), and more held layers by 0.07 eV (3.3%), where the percentages are of those energies' mean size.", "method": "Plane-wave PAW DFT in our DFT code. rev-vdW-DF2 made the structures and vibrations, from starts that learned potentials proposed, and r²SCAN+rVV10, optB88-vdW and RPBE are single points on those structures. optB88-vdW is close kin to rev-vdW-DF2, so their agreement shows little. RPBE has no dispersion, so it binds large fragments too weakly, to the slab and to each other. A star marks what is adsorbed. Energies are electronic, with no zero-point energy unless they say so. PET-MAD ran with D3 dispersion. The slab is Ru100, with its lowest 50 atoms held, in a cell of 1.59 nm² by 22.5 Å, with a dipole correction. Its k-mesh is 2×2 shifted for structures and 3×3 shifted for energies, which are extrapolated from a Gaussian smearing of 0.2 eV. Each energy had a search for lower electronic states. rev-vdW-DF2's also tested for a magnet, and the other methods have spin only where it found one. In a bond or a structure the slab's atoms are marked (s) and the layer's (l), and z is from the slab's highest atom under the layer alone. Atoms count as bonded within 1.22 times the sum of their covalent radii plus 0.1 Å, and hollows of different stacking aren't told apart. Wavenumbers are with the slab held still, so by the reduced mass the stretch of a bond to one of its atoms is too low, by up to about half where that atom is much the lighter. The layer is held still too, so the stretch of a heavy atom's bond to one of its light atoms can be several times too low. The layer's copies are spectators, and whatever the equation names is added to them. Every structure has that same count, which stay whole on the slab but are arranged anew, and its energy is taken against the layer alone, as its own search arranged it, which needn't be the lowest way. What is added can squeeze the spectators into the rest of a small cell, which can cost more than on a wide face at this coverage. Only a metal atom that is added, bare or in a complex, may bond to spectators, and not if one of its ligands is their like. Any other bond to one counts as another species, and so as another step. Whether such a layer would form, or last at a process's temperature, isn't tested here.", "the_layer_alone_in_rev-vdW-DF2": {"copies_by_their_bonds": {"C to 1 Ru (×5)": 3}}, "known_errors": ["Against 9 binding energies of H, O and small molecules on Ru, Rh and Ir, derived from measurements, the mean absolute error was 0.33 eV (29% of the mean size) in rev-vdW-DF2, 0.49 (43%) in r²SCAN+rVV10, 0.33 (29%) in optB88-vdW and 0.29 (25%) in RPBE. In rev-vdW-DF2, all of them were too strong. RPBE's error is mostly that of NH₃ and two alkanes, which it binds too weakly or not at all. In rev-vdW-DF2, 7 differences between them of over 0.2 eV (0.61 on average) were 25% off, and 100% had the right sign. So rev-vdW-DF2 missed our pass mark (0.2 eV and 25%, with differences under 50% off and 85% right in sign). Trends between faces are barely tested. No measured case had a halogen, a precursor or a large ligand, or was on Mo or a compound.", "That check is of clean faces. Among spectators only two values were checked, water's binding among O on Ru and CO's barrier to burning among O on Rh (with 0.44 of a layer, against the measured 0.5), and the mean absolute error was 0.18 eV (20% of the mean size) in rev-vdW-DF2, 0.33 (37%) in r²SCAN+rVV10, 0.18 (21%) in optB88-vdW and 0.27 (30%) in RPBE. These are too few for a pass.", "A lower arrangement may exist. A fragment that is no step's reactant has seldom had such a start.", "Of 161 random states and tops on covered faces, a search twice as long from another seed found one lower by over 0.1 eV for 29 (18%), by 1.12 eV at most, and only a higher one for 25. It found one for 1 of the 2 that had none.", "In 14 random cases with no spin in the narrower cells, VASP's r²SCAN+rVV10 gave the saddles' heights over their two ends within 0.008 eV of this program's on average (1.0% of their mean size), and 0.04 eV at worst."], "search": "The learned potential PET-MAD relaxed 73 starts, and then 32 changes to the lowest. Some were set aside, as it broke up (5 starts); it bonded to a spectator (1 start). Another learned potential relaxed the lowest again. DFT relaxed 4 of the proposed structures.", "reaction": "chd(g) → chd*", "its_energy_eV": {"covered": {"rev-vdW-DF2": -2.06, "r²SCAN+rVV10": -2.42, "optB88-vdW": -1.91, "RPBE": -0.07, "range": "2.35 eV, 146% of their mean size (0.51 eV without RPBE)", "signs": "agree"}, "clean": {"rev-vdW-DF2": -2.48, "r²SCAN+rVV10": -2.89, "optB88-vdW": -2.29, "RPBE": -0.72}}, "rise_from_the_clean_face_eV": {"rev-vdW-DF2": 0.42, "r²SCAN+rVV10": 0.47, "optB88-vdW": 0.37, "RPBE": 0.65, "range": "0.28 eV, 59% of their mean size (0.10 eV without RPBE)", "signs": "agree"}, "in_rev-vdW-DF2": {"bonded": "C to 1 Ru (×3); C to 2 Ru; H to 1 Ru", "bonded_on_the_clean_face": "C to 1 Ru (×3); C to 2 Ru; H to 1 Ru", "bonds_to_the_slab_Å": {"C1–Ru(s)": [2.16], "C3–Ru(s)": [2.42, 2.47], "C5–Ru(s)": [2.17], "H12–Ru(s)": [1.92], "C13–Ru(s)": [2.26]}, "own_bonds_Å": {"C1–C3": 1.46, "C3–C5": 1.45, "C5–C7": 1.52, "C7–C10": 1.53, "C10–H12": 1.15, "C1–C13": 1.43, "C10–C13": 1.52}, "bader_charge_e": -0.43, "bader_charges_e": {"C1": -0.11, "C3": -0.17, "C5": -0.11, "C7": 0.06, "C10": 0.01, "C13": -0.12}, "work_function_eV": {"the_layer_alone": 3.97, "with_it": 3.63}, "wavenumbers_cm-1": "81 90 104 200 241 277 375 408 503 519 556 699 747 758 811 830 844 886 918 974 980 1047 1081 1100 1126 1186 1231 1272 1304 1342 1358 1385 1410 1504 2384 2796 2859 2905 2926 2992 3019 3044", "to_the_nearest_spectators_Å": ["H2–H(l) 2.18", "H6–H(l) 2.34", "H14–H(l) 2.58"], "structure_Å": "C1 0.00 0.00 2.11; H2 -0.76 -0.71 2.44; C3 1.37 -0.47 1.94; H4 1.55 -1.56 2.08; C5 2.48 0.43 2.18; H6 3.41 -0.06 2.48; C7 2.15 1.67 2.98; H8 2.99 2.39 2.93; H9 2.05 1.37 4.04; C10 0.85 2.36 2.55; H11 0.47 3.00 3.37; H12 1.11 3.19 1.80; C13 -0.26 1.41 2.14; H14 -1.26 1.70 2.48; Ru(s) -0.30 0.56 0.04; Ru(s) 1.13 -1.85 -0.09; Ru(s) 2.47 0.50 0.01; Ru(s) 1.11 2.89 -0.09; H(l) -0.52 -2.88 2.54; H(l) 5.28 -1.46 2.54; H(l) -3.61 2.75 2.56"}, "notes": ["Some of the clean face's values are from a cell of another width."], "run_times": ["a search for a fragment's layers with the learned potential PET-MAD (180 atoms): 3,117 s on 16 vCPUs (AMD EPYC).", "anneals by molecular dynamics, and relaxations with a learned potential, and not DFT (130 atoms): 112 s on one shared H100.", "relaxations with a learned potential, and not DFT, 2 runs (130 to 144 atoms): 1 to 2 s each on one shared H100.", "rev-vdW-DF2 relaxation of a slab in our DFT code, 8 runs (130 to 144 atoms): 353 to 2,049 s each on 16 vCPUs (AMD EPYC, Intel Xeon).", "rev-vdW-DF2 single point on a slab in our DFT code, with a search for lower electronic states, 5 runs (130 to 144 atoms): 76 to 1,208 s each on 16 vCPUs (AMD EPYC, Intel Xeon).", "a search for a fragment's poses with the learned potential PET-MAD (114 atoms): 1,292 s on 16 vCPUs (Intel Xeon).", "a search for a fragment's poses among spectators with the learned potential PET-MAD (144 atoms): 538 s on 16 vCPUs (Intel Xeon).", "r²SCAN+rVV10 single point on a slab in our DFT code, with a search for lower electronic states, 2 runs (130 to 144 atoms): 433 to 480 s each on 16 vCPUs (AMD EPYC, Intel Xeon).", "optB88-vdW single point on a slab in our DFT code, with a search for lower electronic states, 2 runs (130 to 144 atoms): 132 to 134 s each on 16 vCPUs (AMD EPYC).", "RPBE single point on a slab in our DFT code, with a search for lower electronic states, 2 runs (130 to 144 atoms): 91 to 126 s each on 16 vCPUs (AMD EPYC).", "rev-vdW-DF2 force constants of an adsorbate by finite differences in our DFT code, 3 runs (144 atoms): 2,182 to 3,188 s each on 16 vCPUs (Intel Xeon)."]}